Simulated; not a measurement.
{"formula": "Hf4PdC3", "space_group": "R-3m", "property": "electric field gradients and quadrupole couplings", "method": {"name": "r²SCAN", "program": "our DFT code", "known_error": "In our tests on 74 crystals, 83 quadrupole couplings of various elements lay typically 10% from the measured ones, and within 25% four times in five, though small ones can be far off."}, "notes": ["The gradients are for atoms at rest. Vzz is the tensor's principal value of largest size. A coupling is the size of eQVzz/h, for the isotope's tabulated quadrupole moment Q (Stone, IAEA, INDC(NDS)-0833, 2021). A site's number counts its element's sites in the structure's order.", "Spin–orbit coupling is left out, which can move the gradients at and beside Hf. In our tests it moved some heavy elements' by next to nothing, and Bi's in Bi₂Se₃ by over half.", "The gradient at Pd is what is left of large parts that cancel. In our repeats of gradients over 0.3 × 10²¹ V/m² that passed our other checks, our DFT code's and VASP's sizes differed by over a quarter at 3 of 36 sites of Pd and 12 of 55 of Pt."], "caution": "Some of these results are doubtful; see the notes after them.", "values": {"sites": {"Hf1": {"Vzz_1e21_V_per_m2": 0.6, "asymmetry": 0.0, "Vzz_axis": "along c", "isotope": "177Hf", "quadrupole_coupling_size_MHz": 49.1, "highest_NQR_line_MHz": 10.5}, "Hf2": {"Vzz_1e21_V_per_m2": 7.48, "asymmetry": 0.0, "Vzz_axis": "along c", "isotope": "177Hf", "quadrupole_coupling_size_MHz": 610, "highest_NQR_line_MHz": 131}, "Pd": {"Vzz_1e21_V_per_m2": 1.8, "asymmetry": 0.0, "isotope": "105Pd", "quadrupole_coupling_size_MHz": 28.7, "highest_NQR_line_MHz": 8.6}, "C1": {"Vzz_1e21_V_per_m2": 0.54, "asymmetry": 0.0}, "C2": {"Vzz_1e21_V_per_m2": 0.39, "asymmetry": 0.0}}}, "structure": {"cell": {"a": 3.277, "c": 36.449}, "sites": [["Hf", "6c", 0, 0, 0.1311], ["Hf", "6c", 0, 0, 0.3922], ["Pd", "3a", 0, 0, 0], ["C", "3b", 0, 0, 0.5], ["C", "6c", 0, 0, 0.2416]], "relaxed_in": "r²SCAN", "starting_structure": "a calculated one, made by putting other elements into a structure from the Materials Project or the Crystallography Open Database and relaxing it with the learned potential PET-OMat"}, "ground_state": {"method": "r²SCAN", "program": "our DFT code", "energy_above_hull_meV_per_atom": 57, "magnetic_order": "none"}, "notes_on_the_results": {"notes": ["At Pd, C1 and C2, a coarser mesh of k-points may change the gradient by up to a quarter, or by 0.04 × 10²¹ V/m² where it is small."]}, "run_times": {"this_property": ["Our DFT code, r²SCAN single point with electric field gradients, 2 runs (8 atoms): 15 s (2,000 k-points) and 32 s (4,563 k-points) on 16 vCPUs (AMD EPYC)."]}}